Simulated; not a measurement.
{"formula": "Mg6RhAg", "space_group": "I4/mmm", "property": "optical response and colour of a metal", "method": {"name": "r²SCAN", "program": "dft", "known_error": "In our tests on 21 metals, its reflectance near 633 nm missed the measured one by 4 percentage points in the median, but by 19 to 28 in copper, TiN and AuAl₂, and in an earlier test by 38 in VN."}, "notes": ["The spectrum is that of independent particles, without local fields or spin–orbit coupling. The free electrons' damping isn't calculated, but taken as 0.1 eV. The transitions between bands are smeared by 0.1 eV, and their lifetimes, which would smooth peaks and dips, are left out.", "A reflectance is a flat surface's at normal incidence, and the colour is that of its mirror reflection in daylight. They and ε are means over polarisations. The film is free-standing and has that mean ε, and the sunlight is AM1.5G. The sphere is far smaller than the wavelength, and a value for a range is a mean over photon energy. The dip is the lowest clear local minimum from 390 to 750 nm, and its place is only rough.", "The lowest plasmon is taken as the first energy at which ε₁ rises through zero with an ε₂ under 2, or under 5 if that zero is sharp. The strongest peak of energy loss can lie far higher. Over 8 eV ε₁ often grazes zero, so the plasmon can be many eV wide, and another zero could have counted. Its energy hasn't been tested against measurement."], "structure": {"cell": {"a": 4.598, "c": 14.49}, "sites": [["Mg", "4e", 0, 0, 0.2428], ["Mg", "8g", 0, 0.5, 0.1044], ["Rh", "2a", 0, 0, 0], ["Ag", "2b", 0, 0, 0.5]], "relaxed_in": "r²SCAN", "starting_structure": "a calculated one from the Alexandria database"}, "values": {"unscreened_plasma_energy_of_free_electrons_eV": 5.99, "least_unscreened_plasma_energy_over_polarisations_eV": 4.27, "polarisation_of_plasmon_and_onset": "across c", "lowest_plasmon_eV": 10.91, "interband_onset_eV": null, "reflectance_percent": {"450 nm": 71, "550 nm": 66, "633 nm": 66, "650 nm": 67}, "permittivity_at_633_nm": {"ε1": -11, "ε2": 18}, "dip_in_reflectance": {"wavelength_nm": 570, "reflectance_percent": 66}, "interband_ε2": {"0.5 eV": 62, "0.75 eV": 55, "1 eV": 38, "1.25 eV": 22, "1.5 eV": 22, "2 eV": 18, "3 eV": 8.8, "5 eV": 2.2}, "plasmonic_quality_−ε1/ε2_at_633_nm": 0.62, "colour_CIELAB": {"L*": 85, "a*": 0, "b*": -3, "C*": 3}, "sunlight_absorbed_by_an_opaque_piece_percent": 27, "daylight_through_a_10_nm_film_percent": 22, "width_of_hyperbolic_range_eV": 0.0, "absorption_of_a_small_sphere_in_water_um2_per_um3": {"400 to 700 nm": 14, "700 to 1350 nm": 4.0}, "mean_interband_ε2_from_800_to_2500_nm": 38}, "ground_state": {"method": "r²SCAN", "program": "dft", "energy_above_hull_meV_per_atom": 40, "magnetic_order": "none"}, "notes_on_the_results": {"notes": ["The free electrons' plasma energy is 5.99 eV (6.7 across c and 4.3 along c). The plasmon is given for light polarised across c, where the crystal conducts best. With the transitions between bands, the lowest plasmon lies at 10.91 eV, where that polarisation's ε₁ rises through zero and ε₂, with the free electrons' part, is 0.75.", "For light polarised across c, the ε₂ of the transitions between bands is already over 1 at 0.3 eV, the lowest energy that is looked at, so no onset is given. A clear window, in which it stays under 1 just above the plasmon, is looked for only where the plasmon lies under 5 eV.", "At 633 nm, depending on the polarisation, it reflects 64% across c and 71% along c, a contrast of 7 points.", "The absorption of a small sphere of it in water has no strong, clear peak between 0.5 and 5 eV, but rises to 238 μm² per μm³ by 5 eV. The sphere's plasmon needs ε₁ near −3.5 and a small ε₂."]}, "run_times": {"this_property": ["r²SCAN single point with independent-particle optics (8 atoms, 400 k-points, 200-point k-mesh for the optics, 100 bands, k·p interpolation between the k-points): 48 s on 4 vCPUs (AMD EPYC)."]}}